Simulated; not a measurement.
{"material": "amorphous Ga₂O₃ on GaP", "family": "amorphous insulators on silicon, germanium and other cubic channels", "design": {"channel": "GaP", "host": "Ga", "guest": null, "share": 0.1, "nitrogen": 0}, "what": "one periodic stack of amorphous Ga₂O₃ and GaP(001), with two interfaces", "formula": "Ga106O99P40", "method": "A stack is periodic, with two abrupt interfaces on GaP(001), and has no native oxide, interlayer, hydrogen or fixed charge. Both of the channel's faces end in Ga. The insulator has just enough extra anions to take the electrons of the faces' cut bonds. The insulator was melted and quenched between the faces by the learned potential PET-MAD, with every mass set to 25 u, under restraints that keep the channel whole, its back bonds free of anions, the anions apart and the film unpolarised. Then r²SCAN relaxed it for up to about eight steps at one k-point, with the channel's inner planes held, and lined up the two sides by the potentials at their atoms. The insulator's edges are medians over 6 cells of the glass alone, which PET-MAD quenched and r²SCAN relaxed. They are from PBE0 with 1/ε∞ of exact exchange, in one snapshot of PET-MAD's zero-point and 300 K vibrations. The channel's edges are HSE06's at r²SCAN's lattice, with the valence edge raised as spin–orbit coupling raises r²SCAN's. The code is our DFT code, but for the channel's lattice and spin–orbit shift and the glass's ε∞, which are VASP's.", "check_against_measurements": {"summary": "This method failed its check, against internal photoemission from one group on 12 channels and photoemission from seven groups on silicon. Between channels, a change in the insulator's conduction edge over the channel's valence edge was 0.68 eV off (root mean square), where 0.5 was allowed and predicting no change gives 0.70. A change of insulator was 0.69 eV off for electrons, against 0.64, and 0.87 for holes, against 0.92. Without silica, both were about twice as far off as predicting no change. Against internal photoemission, the conduction edges of insulators other than silica lay 0.5 eV too low on silicon, on average, and 0.5 eV too high on germanium. Barriers for holes were 0.7 eV too high on average, and Al₂O₃'s and HfO₂'s on silicon 0.9 to 2.3 eV too high. Nine of the alloy channels weren't compared, SiGe among them. The channel's gap, which the barrier for electrons subtracts, is unchecked, as are the density, the permittivity and the bonds.", "properties": {}}, "caveats": ["The potential feels no long-range field, and it sets where the ions near the interface end up, and so the interface's dipole. Melting eight pairs again in r²SCAN moved their mean barriers by up to 0.7 eV, and the standard errors leave that out.", "A stack has a gap if r²SCAN gives it over 0.3 eV at its one k-point. The others are averaged in, and the mean is unsound if they are the majority.", "By our own rule, a cell is partly crystallised if its cations' strongest Bragg peak is over half a perfect crystal's. Glassy ones have 0.15 to 0.4 of it, and some lie between.", "The hybrid's gaps of these glasses can miss those of real films by about 2 eV either way. Silica's is 9.9 eV against a measured 8.9 (Afanas'ev and Stesmans, 2000)."], "this_stack": {"electron_barrier_ev": -0.862, "hole_barrier_ev": 3.311, "r2scan_gap_at_one_k_point_ev": 1.16}, "mean_of_all_stacks": {"electron_barrier_ev": -0.652, "hole_barrier_ev": 3.101, "percent_with_a_gap": 100.0}, "partly_crystallised": false, "strongest_bragg_peak_of_the_cations": 0.173, "mean_atom_of_the_channel_faces": {"bonds_to_insulator_anions": 2.125, "bonds_to_insulator_cations": 0.062, "bonds_along_the_face": 0.0, "share_with_under_four_bonds": 0.0}, "largest_force_left_ev_angstrom": 0.036, "quench_ps": 13.8, "structure_from_learned_potential": {"lattice_angstrom": [[10.9, 0.0, 0.0], [0.0, 10.9, 0.0], [0.0, 0.0, 33.829]], "sites_fractional": [["Ga", 0.0271, 0.0263, 0.4091], ["Ga", 0.2302, 0.2443, 0.3921], ["Ga", 0.0083, 0.5342, 0.4053], ["Ga", 0.2533, 0.7474, 0.3955], ["Ga", 0.4558, 0.9863, 0.4038], ["Ga", 0.7731, 0.2901, 0.4116], ["Ga", 0.5247, 0.5368, 0.4082], ["Ga", 0.7385, 0.7411, 0.397], ["P", 0.1159, 0.3897, 0.3612], ["P", 0.3714, 0.1253, 0.3583], ["P", 0.1193, 0.8807, 0.3636], ["P", 0.3843, 0.6217, 0.3612], ["P", 0.6233, 0.379, 0.3684], ["P", 0.875, 0.1332, 0.3702], ["P", 0.6111, 0.8825, 0.3642], ["P", 0.8765, 0.6278, 0.3593], ["Ga", 0.9954, 0.2518, 0.324], ["Ga", 0.2463, 0.9972, 0.321], ["Ga", 0.9999, 0.754, 0.3219], ["Ga", 0.2519, 0.4994, 0.322], ["Ga", 0.5052, 0.2531, 0.3234], ["Ga", 0.749, 0.0048, 0.3264], ["Ga", 0.5029, 0.7533, 0.3217], ["Ga", 0.75, 0.4964, 0.3235], ["P", 0.125, 0.125, 0.2819], ["P", 0.375, 0.375, 0.2819], ["P", 0.125, 0.625, 0.2819], ["P", 0.375, 0.875, 0.2819], ["P", 0.625, 0.125, 0.2819], ["P", 0.875, 0.375, 0.2819], ["P", 0.625, 0.625, 0.2819], ["P", 0.875, 0.875, 0.2819], ["Ga", 0.0, 0.0, 0.2417], ["Ga", 0.25, 0.25, 0.2417], ["Ga", 0.0, 0.5, 0.2417], ["Ga", 0.25, 0.75, 0.2417], ["Ga", 0.5, 0.0, 0.2417], ["Ga", 0.75, 0.25, 0.2417], ["Ga", 0.5, 0.5, 0.2417], ["Ga", 0.75, 0.75, 0.2417], ["P", 0.125, 0.375, 0.2014], ["P", 0.375, 0.125, 0.2014], ["P", 0.125, 0.875, 0.2014], ["P", 0.375, 0.625, 0.2014], ["P", 0.625, 0.375, 0.2014], ["P", 0.875, 0.125, 0.2014], ["P", 0.625, 0.875, 0.2014], ["P", 0.875, 0.625, 0.2014], ["Ga", 0.0, 0.25, 0.1611], ["Ga", 0.25, 0.0, 0.1611], ["Ga", 0.0, 0.75, 0.1611], ["Ga", 0.25, 0.5, 0.1611], ["Ga", 0.5, 0.25, 0.1611], ["Ga", 0.75, 0.0, 0.1611], ["Ga", 0.5, 0.75, 0.1611], ["Ga", 0.75, 0.5, 0.1611], ["P", 0.125, 0.125, 0.1208], ["P", 0.375, 0.375, 0.1208], ["P", 0.125, 0.625, 0.1208], ["P", 0.375, 0.875, 0.1208], ["P", 0.625, 0.125, 0.1208], ["P", 0.875, 0.375, 0.1208], ["P", 0.625, 0.625, 0.1208], ["P", 0.875, 0.875, 0.1208], ["Ga", 0.9981, 0.0037, 0.0796], ["Ga", 0.2511, 0.2465, 0.0804], ["Ga", 0.007, 0.4987, 0.0797], ["Ga", 0.2548, 0.7426, 0.0808], ["Ga", 0.5055, 0.9953, 0.079], ["Ga", 0.7547, 0.2478, 0.0786], ["Ga", 0.5083, 0.4957, 0.0799], ["Ga", 0.7492, 0.7496, 0.0798], ["P", 0.1324, 0.371, 0.0392], ["P", 0.3789, 0.1232, 0.0402], ["P", 0.1323, 0.8761, 0.0427], ["P", 0.3816, 0.6172, 0.0402], ["P", 0.6399, 0.3803, 0.0378], ["P", 0.8763, 0.1237, 0.0361], ["P", 0.6312, 0.8715, 0.036], ["P", 0.8793, 0.6273, 0.0411], ["Ga", 0.0003, 0.2585, 0.9963], ["Ga", 0.2756, 0.9747, 0.0027], ["Ga", 0.9871, 0.7765, 0.0053], ["Ga", 0.2888, 0.4625, 0.0012], ["Ga", 0.512, 0.2479, 0.0024], ["Ga", 0.753, 0.9992, 0.9926], ["Ga", 0.5018, 0.7403, 0.9981], ["Ga", 0.7984, 0.4807, 0.9968], ["O", 0.6539, 0.6137, 0.8684], ["Ga", 0.258, 0.345, 0.8564], ["O", 0.8024, 0.8856, 0.7485], ["Ga", 0.8248, 0.5966, 0.671], ["Ga", 0.8794, 0.9154, 0.9207], ["O", 0.1223, 0.5508, 0.7392], ["O", 0.1672, 0.6239, 0.4222], ["Ga", 0.8592, 0.2061, 0.8065], ["Ga", 0.4664, 0.7182, 0.5761], ["O", 0.7235, 0.3256, 0.4652], ["O", 0.0941, 0.3479, 0.8566], ["Ga", 0.9391, 0.2017, 0.6828], ["Ga", 0.1639, 0.8679, 0.7803], ["O", 0.7365, 0.5647, 0.4975], ["Ga", 0.2529, 0.5869, 0.7742], ["O", 0.1829, 0.0335, 0.789], ["O", 0.1109, 0.6545, 0.5703], ["O", 0.1814, 0.6123, 0.8237], ["O", 0.1607, 0.1213, 0.4234], ["O", 0.0606, 0.8159, 0.7412], ["O", 0.0055, 0.0002, 0.8982], ["O", 0.2147, 0.0834, 0.8737], ["Ga", 0.0716, 0.3602, 0.5248], ["Ga", 0.3149, 0.668, 0.6544], ["Ga", 0.5767, 0.5096, 0.5038], ["O", 0.5271, 0.223, 0.6756], ["O", 0.06, 0.623, 0.8925], ["Ga", 0.85, 0.1226, 0.5891], ["Ga", 0.1043, 0.685, 0.7016], ["Ga", 0.8127, 0.9377, 0.4568], ["O", 0.8598, 0.5134, 0.722], ["Ga", 0.3095, 0.653, 0.8582], ["O", 0.5795, 0.417, 0.9127], ["O", 0.9396, 0.0585, 0.8208], ["O", 0.0583, 0.3994, 0.5792], ["Ga", 0.7698, 0.7021, 0.8389], ["O", 0.0478, 0.3017, 0.7049], ["O", 0.104, 0.2023, 0.9596], ["O", 0.9053, 0.0772, 0.5392], ["Ga", 0.4908, 0.2332, 0.5428], ["O", 0.6821, 0.6741, 0.7129], ["O", 0.6787, 0.6221, 0.7941], ["O", 0.5797, 0.1732, 0.8772], ["O", 0.8917, 0.8862, 0.9764], ["O", 0.7873, 0.5686, 0.9472], ["Ga", 0.595, 0.0799, 0.9224], ["O", 0.3649, 0.2688, 0.5091], ["O", 0.3954, 0.5023, 0.7842], ["Ga", 0.3403, 0.094, 0.7819], ["O", 0.2365, 0.7875, 0.6847], ["Ga", 0.8841, 0.9, 0.5492], ["Ga", 0.8533, 0.4647, 0.4717], ["O", 0.2288, 0.7473, 0.4978], ["O", 0.1281, 0.8446, 0.8339], ["Ga", 0.1757, 0.7888, 0.5496], ["Ga", 0.9324, 0.8716, 0.7124], ["O", 0.2679, 0.5137, 0.9493], ["Ga", 0.4862, 0.102, 0.7088], ["Ga", 0.0897, 0.011, 0.8444], ["O", 0.6275, 0.1446, 0.5218], ["Ga", 0.6373, 0.3334, 0.6932], ["O", 0.5586, 0.8589, 0.5894], ["O", 0.4512, 0.1974, 0.7554], ["O", 0.331, 0.8282, 0.5711], ["Ga", 0.0754, 0.5509, 0.6088], ["Ga", 0.996, 0.4201, 0.7379], ["O", 0.782, 0.2744, 0.5762], ["O", 0.3478, 0.2437, 0.8206], ["O", 0.9422, 0.3454, 0.7859], ["O", 0.8465, 0.768, 0.8968], ["O", 0.1687, 0.5803, 0.6538], ["O", 0.1874, 0.4727, 0.5004], ["Ga", 0.3301, 0.4053, 0.4785], ["Ga", 0.5748, 0.624, 0.6656], ["O", 0.9073, 0.5729, 0.8376], ["O", 0.4278, 0.0762, 0.4511], ["O", 0.4723, 0.9209, 0.5096], ["Ga", 0.1361, 0.6203, 0.4759], ["O", 0.4256, 0.0064, 0.8221], ["O", 0.607, 0.4045, 0.7435], ["Ga", 0.7598, 0.0781, 0.7253], ["O", 0.4491, 0.7133, 0.8345], ["Ga", 0.6504, 0.8299, 0.7319], ["Ga", 0.3497, 0.8872, 0.9278], ["Ga", 0.5657, 0.0454, 0.4823], ["O", 0.6382, 0.6419, 0.4263], ["O", 0.9, 0.793, 0.8182], ["O", 0.4334, 0.1199, 0.5775], ["Ga", 0.4029, 0.4081, 0.9228], ["Ga", 0.9548, 0.4144, 0.8386], ["Ga", 0.3715, 0.8228, 0.7234], ["O", 0.9373, 0.2089, 0.6282], ["O", 0.8152, 0.9624, 0.6009], ["O", 0.3642, 0.9961, 0.7263], ["O", 0.9771, 0.5834, 0.4626], ["Ga", 0.721, 0.7135, 0.5219], ["O", 0.8584, 0.8268, 0.4214], ["O", 0.9454, 0.7283, 0.6809], ["O", 0.1202, 0.2119, 0.5053], ["Ga", 0.0323, 0.6973, 0.8407], ["O", 0.8117, 0.3068, 0.8502], ["Ga", 0.906, 0.3622, 0.6024], ["Ga", 0.7165, 0.8259, 0.6059], ["Ga", 0.4751, 0.347, 0.781], ["Ga", 0.3267, 0.8856, 0.4796], ["O", 0.5337, 0.6642, 0.9518], ["Ga", 0.1318, 0.0926, 0.9225], ["O", 0.4534, 0.9965, 0.9046], ["O", 0.0525, 0.9012, 0.5414], ["O", 0.9036, 0.3702, 0.5147], ["O", 0.2843, 0.7468, 0.9045], ["O", 0.4098, 0.3604, 0.9774], ["O", 0.5679, 0.3977, 0.8254], ["Ga", 0.741, 0.2826, 0.5198], ["O", 0.8952, 0.3677, 0.9756], ["O", 0.0446, 0.6811, 0.9637], ["Ga", 0.5149, 0.8642, 0.8146], ["O", 0.6694, 0.4804, 0.6657], ["O", 0.8972, 0.4057, 0.4218], ["O", 0.3905, 0.8589, 0.9806], ["O", 0.9114, 0.0354, 0.6991], ["O", 0.3428, 0.2668, 0.8987], ["Ga", 0.5439, 0.5687, 0.8244], ["O", 0.4615, 0.5022, 0.4637], ["O", 0.3558, 0.8524, 0.4269], ["O", 0.2256, 0.0098, 0.496], ["O", 0.283, 0.7549, 0.7653], ["O", 0.5982, 0.1348, 0.9737], ["O", 0.2208, 0.9759, 0.9505], ["O", 0.3482, 0.4928, 0.8732], ["O", 0.2958, 0.3033, 0.4383], ["O", 0.9667, 0.0133, 0.4614], ["O", 0.4424, 0.6244, 0.6203], ["Ga", 0.4443, 0.9645, 0.5629], ["Ga", 0.1775, 0.6405, 0.9317], ["O", 0.4412, 0.6852, 0.6932], ["Ga", 0.3959, 0.1245, 0.8662], ["O", 0.5126, 0.8258, 0.7607], ["O", 0.625, 0.9895, 0.707], ["O", 0.6794, 0.8678, 0.8285], ["O", 0.6753, 0.0227, 0.4438], ["Ga", 0.2687, 0.1595, 0.4715], ["Ga", 0.6453, 0.3268, 0.8684], ["Ga", 0.0547, 0.0524, 0.5082], ["O", 0.9176, 0.5085, 0.6309], ["O", 0.7076, 0.7053, 0.6417], ["O", 0.7783, 0.2337, 0.7019], ["O", 0.8113, 0.7469, 0.5672], ["Ga", 0.7095, 0.5409, 0.7484], ["O", 0.7528, 0.1035, 0.7797], ["O", 0.7379, 0.9985, 0.9354], ["Ga", 0.8187, 0.9399, 0.8037], ["Ga", 0.6367, 0.58, 0.921], ["Ga", 0.9215, 0.6444, 0.9245], ["O", 0.7743, 0.8668, 0.5057], ["O", 0.556, 0.6582, 0.5343], ["O", 0.5892, 0.3762, 0.5367]]}, "structure_after_r2scan": {"lattice_angstrom": [[10.9, 0.0, 0.0], [0.0, 10.9, 0.0], [0.0, 0.0, 33.829]], "sites_fractional": [["Ga", 0.0308, 0.024, 0.4099], ["Ga", 0.2307, 0.2434, 0.3929], ["Ga", 0.0079, 0.5313, 0.4046], ["Ga", 0.2548, 0.747, 0.3954], ["Ga", 0.4503, 0.9851, 0.4033], ["Ga", 0.7727, 0.2868, 0.4107], ["Ga", 0.5251, 0.5333, 0.4076], ["Ga", 0.7379, 0.7387, 0.3984], ["P", 0.1176, 0.3891, 0.3616], ["P", 0.3699, 0.1254, 0.3581], ["P", 0.1194, 0.8793, 0.3639], ["P", 0.3858, 0.6216, 0.3612], ["P", 0.6227, 0.3766, 0.3682], ["P", 0.8776, 0.1313, 0.3709], ["P", 0.6112, 0.8828, 0.3658], ["P", 0.8751, 0.6276, 0.3595], ["Ga", 0.996, 0.2511, 0.3241], ["Ga", 0.2453, 0.9964, 0.3208], ["Ga", 0.9993, 0.753, 0.3218], ["Ga", 0.2527, 0.5, 0.3219], ["Ga", 0.5047, 0.2527, 0.3229], ["Ga", 0.7494, 0.0041, 0.3266], ["Ga", 0.5042, 0.7545, 0.3219], ["Ga", 0.7491, 0.4958, 0.3233], ["P", 0.125, 0.125, 0.2819], ["P", 0.375, 0.375, 0.2819], ["P", 0.125, 0.625, 0.2819], ["P", 0.375, 0.875, 0.2819], ["P", 0.625, 0.125, 0.2819], ["P", 0.875, 0.375, 0.2819], ["P", 0.625, 0.625, 0.2819], ["P", 0.875, 0.875, 0.2819], ["Ga", 0.0, 0.0, 0.2417], ["Ga", 0.25, 0.25, 0.2417], ["Ga", 0.0, 0.5, 0.2417], ["Ga", 0.25, 0.75, 0.2417], ["Ga", 0.5, 0.0, 0.2417], ["Ga", 0.75, 0.25, 0.2417], ["Ga", 0.5, 0.5, 0.2417], ["Ga", 0.75, 0.75, 0.2417], ["P", 0.125, 0.375, 0.2014], ["P", 0.375, 0.125, 0.2014], ["P", 0.125, 0.875, 0.2014], ["P", 0.375, 0.625, 0.2014], ["P", 0.625, 0.375, 0.2014], ["P", 0.875, 0.125, 0.2014], ["P", 0.625, 0.875, 0.2014], ["P", 0.875, 0.625, 0.2014], ["Ga", 0.0, 0.25, 0.1611], ["Ga", 0.25, 0.0, 0.1611], ["Ga", 0.0, 0.75, 0.1611], ["Ga", 0.25, 0.5, 0.1611], ["Ga", 0.5, 0.25, 0.1611], ["Ga", 0.75, 0.0, 0.1611], ["Ga", 0.5, 0.75, 0.1611], ["Ga", 0.75, 0.5, 0.1611], ["P", 0.125, 0.125, 0.1208], ["P", 0.375, 0.375, 0.1208], ["P", 0.125, 0.625, 0.1208], ["P", 0.375, 0.875, 0.1208], ["P", 0.625, 0.125, 0.1208], ["P", 0.875, 0.375, 0.1208], ["P", 0.625, 0.625, 0.1208], ["P", 0.875, 0.875, 0.1208], ["Ga", 0.9954, 0.0048, 0.0798], ["Ga", 0.249, 0.248, 0.0809], ["Ga", 0.0038, 0.5001, 0.08], ["Ga", 0.2525, 0.7441, 0.0811], ["Ga", 0.5024, 0.9964, 0.0792], ["Ga", 0.7528, 0.2483, 0.0789], ["Ga", 0.5059, 0.4968, 0.0803], ["Ga", 0.7469, 0.7511, 0.0802], ["P", 0.1267, 0.3701, 0.0397], ["P", 0.3726, 0.1218, 0.0403], ["P", 0.1256, 0.874, 0.0428], ["P", 0.3768, 0.6161, 0.0403], ["P", 0.6342, 0.3787, 0.0378], ["P", 0.8715, 0.1236, 0.0356], ["P", 0.6257, 0.8708, 0.0361], ["P", 0.8727, 0.6256, 0.0413], ["Ga", 0.9941, 0.2599, 0.9964], ["Ga", 0.2663, 0.9744, 0.003], ["Ga", 0.9783, 0.7753, 0.0056], ["Ga", 0.282, 0.4613, 0.0023], ["Ga", 0.5044, 0.2463, 0.0028], ["Ga", 0.7444, 0.9984, 0.993], ["Ga", 0.4944, 0.7406, 0.9986], ["Ga", 0.7886, 0.478, 0.9975], ["O", 0.6321, 0.6104, 0.8684], ["Ga", 0.2334, 0.3388, 0.8581], ["O", 0.776, 0.8785, 0.7483], ["Ga", 0.8033, 0.5865, 0.6709], ["Ga", 0.8647, 0.9078, 0.9215], ["O", 0.0901, 0.5453, 0.7418], ["O", 0.1699, 0.6228, 0.4219], ["Ga", 0.8364, 0.1984, 0.8075], ["Ga", 0.4689, 0.7147, 0.5764], ["O", 0.7225, 0.3261, 0.4645], ["O", 0.0697, 0.3378, 0.8559], ["Ga", 0.9161, 0.1943, 0.6839], ["Ga", 0.1413, 0.8603, 0.7806], ["O", 0.7422, 0.5608, 0.4983], ["Ga", 0.2265, 0.5793, 0.7744], ["O", 0.161, 0.0259, 0.7898], ["O", 0.1624, 0.6659, 0.5925], ["O", 0.1573, 0.6088, 0.8237], ["O", 0.1652, 0.1177, 0.4242], ["O", 0.0375, 0.8123, 0.7411], ["O", 0.9886, 0.9959, 0.8987], ["O", 0.1961, 0.0774, 0.8739], ["Ga", 0.0721, 0.3542, 0.5244], ["Ga", 0.2828, 0.6659, 0.6484], ["Ga", 0.5809, 0.5082, 0.5032], ["O", 0.498, 0.2182, 0.6769], ["O", 0.0422, 0.61, 0.8926], ["Ga", 0.8516, 0.1153, 0.5894], ["Ga", 0.0823, 0.6763, 0.7025], ["Ga", 0.8212, 0.9307, 0.4591], ["O", 0.8304, 0.5063, 0.722], ["Ga", 0.2849, 0.6468, 0.8585], ["O", 0.5576, 0.4159, 0.9119], ["O", 0.9162, 0.0507, 0.8216], ["O", 0.0491, 0.4057, 0.5787], ["Ga", 0.7471, 0.6931, 0.8373], ["O", 0.0187, 0.2983, 0.7066], ["O", 0.0935, 0.2002, 0.9589], ["O", 0.919, 0.0656, 0.542], ["Ga", 0.4965, 0.2308, 0.5428], ["O", 0.6497, 0.6707, 0.713], ["O", 0.6525, 0.6148, 0.7939], ["O", 0.5568, 0.1683, 0.8785], ["O", 0.8824, 0.8853, 0.9767], ["O", 0.7688, 0.5637, 0.9472], ["Ga", 0.5798, 0.0725, 0.9234], ["O", 0.3684, 0.2636, 0.5098], ["O", 0.3673, 0.4929, 0.7828], ["Ga", 0.3138, 0.0963, 0.787], ["O", 0.2047, 0.7806, 0.6815], ["Ga", 0.8914, 0.8911, 0.5515], ["Ga", 0.8544, 0.4603, 0.4707], ["O", 0.233, 0.7358, 0.5007], ["O", 0.1033, 0.8382, 0.8342], ["Ga", 0.1853, 0.7786, 0.5533], ["Ga", 0.9074, 0.8635, 0.713], ["O", 0.2544, 0.5091, 0.95], ["Ga", 0.4554, 0.0941, 0.7089], ["Ga", 0.0675, 0.0041, 0.8458], ["O", 0.6312, 0.1418, 0.5208], ["Ga", 0.6105, 0.3273, 0.6931], ["O", 0.5663, 0.8529, 0.5884], ["O", 0.4233, 0.1874, 0.7563], ["O", 0.3409, 0.831, 0.5691], ["Ga", 0.0687, 0.5415, 0.6139], ["Ga", 0.9678, 0.4163, 0.7396], ["O", 0.7836, 0.2658, 0.5745], ["O", 0.323, 0.241, 0.8213], ["O", 0.916, 0.3391, 0.787], ["O", 0.8379, 0.7616, 0.8962], ["O", 0.1524, 0.5568, 0.6609], ["O", 0.1894, 0.4686, 0.5021], ["Ga", 0.3336, 0.4008, 0.4798], ["Ga", 0.5499, 0.6216, 0.6647], ["O", 0.883, 0.5658, 0.8383], ["O", 0.4341, 0.079, 0.4502], ["O", 0.4802, 0.9182, 0.5081], ["Ga", 0.1406, 0.6139, 0.475], ["O", 0.4037, 0.0021, 0.8241], ["O", 0.58, 0.3969, 0.7435], ["Ga", 0.7338, 0.0723, 0.725], ["O", 0.4239, 0.706, 0.8339], ["Ga", 0.621, 0.8264, 0.7327], ["Ga", 0.3356, 0.8762, 0.9295], ["Ga", 0.5718, 0.0435, 0.4805], ["O", 0.6381, 0.6363, 0.4271], ["O", 0.8769, 0.7843, 0.8167], ["O", 0.4446, 0.1159, 0.5776], ["Ga", 0.3826, 0.4035, 0.9236], ["Ga", 0.9292, 0.407, 0.8399], ["Ga", 0.3421, 0.8165, 0.7202], ["O", 0.9293, 0.2058, 0.6293], ["O", 0.8169, 0.9549, 0.6019], ["O", 0.334, 0.9858, 0.7204], ["O", 0.9818, 0.5755, 0.4629], ["Ga", 0.7268, 0.7075, 0.5239], ["O", 0.8604, 0.8154, 0.4246], ["O", 0.9218, 0.7188, 0.6818], ["O", 0.1248, 0.205, 0.5074], ["Ga", 0.0075, 0.6907, 0.8421], ["O", 0.7864, 0.2998, 0.8509], ["Ga", 0.8994, 0.3572, 0.6024], ["Ga", 0.7205, 0.8167, 0.6072], ["Ga", 0.4481, 0.3401, 0.7812], ["Ga", 0.3307, 0.8753, 0.4816], ["O", 0.5186, 0.6724, 0.9502], ["Ga", 0.1163, 0.0847, 0.9236], ["O", 0.4365, 0.9897, 0.9064], ["O", 0.0585, 0.882, 0.5424], ["O", 0.9059, 0.3615, 0.5128], ["O", 0.2642, 0.7408, 0.9047], ["O", 0.4004, 0.3585, 0.9779], ["O", 0.5419, 0.3917, 0.8256], ["Ga", 0.7414, 0.28, 0.5185], ["O", 0.8941, 0.3743, 0.9756], ["O", 0.0292, 0.6779, 0.9634], ["Ga", 0.4899, 0.8583, 0.8147], ["O", 0.6432, 0.4751, 0.6664], ["O", 0.8948, 0.4042, 0.4204], ["O", 0.3804, 0.8578, 0.982], ["O", 0.8858, 0.0283, 0.6991], ["O", 0.3215, 0.2618, 0.8997], ["Ga", 0.5212, 0.5626, 0.8258], ["O", 0.462, 0.4997, 0.4644], ["O", 0.3539, 0.8514, 0.4281], ["O", 0.2324, 0.0034, 0.497], ["O", 0.2558, 0.7458, 0.7627], ["O", 0.5905, 0.1344, 0.9735], ["O", 0.207, 0.9689, 0.9509], ["O", 0.3236, 0.4864, 0.8732], ["O", 0.2945, 0.3019, 0.4395], ["O", 0.9763, 0.004, 0.463], ["O", 0.427, 0.621, 0.6187], ["Ga", 0.4567, 0.962, 0.5618], ["Ga", 0.1596, 0.632, 0.932], ["O", 0.4132, 0.6888, 0.6889], ["Ga", 0.3757, 0.1166, 0.8696], ["O", 0.4827, 0.8248, 0.7609], ["O", 0.5987, 0.985, 0.7074], ["O", 0.6556, 0.8596, 0.8274], ["O", 0.6924, 0.0259, 0.4456], ["Ga", 0.2737, 0.1546, 0.4716], ["Ga", 0.6204, 0.3215, 0.8687], ["Ga", 0.0639, 0.043, 0.5096], ["O", 0.903, 0.5029, 0.6312], ["O", 0.6922, 0.6937, 0.6411], ["O", 0.7519, 0.2263, 0.7002], ["O", 0.8196, 0.7364, 0.5695], ["Ga", 0.6784, 0.5362, 0.7474], ["O", 0.7317, 0.0976, 0.7794], ["O", 0.7225, 0.99, 0.9352], ["Ga", 0.7956, 0.9323, 0.8037], ["Ga", 0.618, 0.5775, 0.9215], ["Ga", 0.905, 0.6369, 0.9255], ["O", 0.7814, 0.8607, 0.5083], ["O", 0.5613, 0.6538, 0.5351], ["O", 0.5927, 0.3742, 0.5362]]}, "definitions": "The barrier for holes is the channel's valence edge less the insulator's, and that for electrons is the insulator's conduction edge less the channel's. By our own rule, the glass's valence edge passes over one filled level for every 20 anions, which in oxides usually puts it 0.2 to 0.7 eV under the highest, and with nitrogen can put it further. Its conduction edge passes over up to as many empty levels that are spread over fewer than ten atoms.", "run_times": ["r²SCAN and HSE06 on the channel's crystal in our DFT code (8 atoms): 15 s on 16 vCPUs (AMD EPYC).", "melt, quench and vibrations of the glass with PET-MAD, 6 runs (125 atoms): 2,142 to 2,286 s each on 4 vCPUs (AMD EPYC).", "r²SCAN relaxation of the glass in our DFT code, 6 runs (125 atoms): 135 to 645 s each on 16 vCPUs (AMD EPYC, Intel Xeon).", "levels of the glass in our DFT code, once with HSE06 and twice with dielectric-dependent PBE0, 6 runs (125 atoms): 434 to 827 s each on 16 vCPUs (AMD EPYC).", "melt and quench of the insulator on the channel with PET-MAD, 10 runs (245 atoms): 880 to 1,503 s each on 16 vCPUs (AMD EPYC, Intel Xeon).", "r²SCAN relaxation of the stack in our DFT code, 10 runs (245 atoms): 191 to 496 s each on 16 vCPUs (AMD EPYC, Intel Xeon)."]}